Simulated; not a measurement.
{"material": "amorphous SiO₂/largely crystalline HfO₂ with an oxide layer of 75% Ti and 25% Nb", "family": "dipole layers between amorphous silica and largely crystalline hafnia", "design": {"dopant": "Ti", "codopant": "Nb", "share": 25}, "added_cations_1e14_per_cm2": {"Nb": 1.81, "Ti": 5.44}, "method": "Learned potentials made this structure. NEP89 quenched the two films, and PET-MAD relaxed them, and then, with every mass set to 25 u, melted the middle of the stack at 5000 K, held it at 3200 K for 4.5 ps, cooled it to 1400 K in 9 ps and then to 100 K, and relaxed it. r²SCAN at 500 eV (PAW, Γ point, dipole correction) then relaxed it for up to 12 steps, towards 0.12 eV/Å. Atoms tagged 0 stayed where the potentials put them, and those tagged 2 moved as one body. The undoped stacks' and crystalline oxides' values were calculated beforehand in the DFT code, with the same PAW files. A threshold shift is the vacuum step of a blank, which is the same stack with a layer of HfO₂, less this stack's.", "check_against_measurements": "This method missed its check: for six elements, differences between mean shifts were 0.32 V off, where 0.25 was allowed and predicting no change gives 0.44. That supports a large change's direction, and not its size. The other quantities are unchecked. No measured shift was compared for Nb. Measured with Ti alone, in other stacks: about +0.25 V for 1 nm of its oxide (Maeng et al., Applied Physics Letters 96, 082905, 2010).", "limits": "There is no silicon channel, gate metal or fixed charge, and the layer was put at the interface by hand. The potentials have no explicit long-range electrostatics. PET-MAD's energies favour large dipoles more than r²SCAN's do, so it probably exaggerates differences between layers. The slab's free faces can set its gap. The melt's height is fixed by an assumed volume for each oxide, which the added thickness mostly repeats.", "note": "This is one small glass. Its step scatters from glass to glass by 0.6 to 1.2 V, depending on the layer, so only the mean of many is a prediction. A state's shares are as the DFT code divides it among the atoms, and another division would give other shares.", "zero_of_the_shifts": "The blank only adds HfO₂ to HfO₂, which should shift nothing, yet its vacuum step lies 0.26 ± 0.05 V from that of the stack with no layer, for an unknown cause. So the zero of these shifts is unsure by about that much, and those from the blank were mostly more negative than the measured ones. This layer's mean shift is negative from the blank and positive from the stack with no layer, so the calculation doesn't show which way it moves a threshold.", "threshold_shift_of_all_cells_V": {"mean": -0.107, "standard_error": 0.066, "cells": 125, "mean_from_the_stack_with_no_layer": 0.155}, "r2SCAN": {"vacuum_step_hafnia_less_silica_eV": -1.365, "slab_gap_eV": 3.341, "highest_filled_state_shares": {"O": 0.95, "Si": 0.0, "Hf": 0.05, "Ti": 0.0, "Nb": 0.0}, "lowest_empty_state_shares": {"O": 0.2, "Si": 0.0, "Hf": 0.05, "Ti": 0.75, "Nb": 0.01}, "threshold_shift_V": -0.31, "largest_force_left_eV_per_angstrom": 0.083, "dopants": {"Nb": {"effective_coordination_number": 4.76, "oxygen_bond_angstrom": 1.934, "share_of_its_oxygens_on_Si": 0.0, "share_of_its_oxygens_on_Hf": 0.7}, "Ti": {"effective_coordination_number": 4.42, "oxygen_bond_angstrom": 1.876, "share_of_its_oxygens_on_Si": 0.12, "share_of_its_oxygens_on_Hf": 0.73}}, "Si_O_Si_bridges": 46, "oxygens_on_one_Si": 4, "O_O_bonds": 0}, "structure_from_the_learned_potentials": {"cell_angstrom": [10.5, 10.5, 29.0], "elements": "O O O Si O O O Si Si Si O O O O Si O O O O O O O O O O Si Si O O O Si Si O Si O O Si O O O Si Si Si O Si O O Si O O O O O O O O Si O Si O O Si Si O Si O Si Si O Si O O O Hf O O Hf O O Hf O O O Hf O O Hf Hf Hf O O Hf Hf O O O Hf Hf O O O O O O O Hf O Hf Hf Hf O O O O O O O Hf O O Hf O O Hf O Hf O O O Hf Hf O Hf O O O O O O O O Hf Hf O Ti O O O Nb O Nb O O O O Ti O O Ti O O Ti O O O Ti O Ti O", "tags": "1001110110101101100000101001101011100010000010100111001000101100001101112212211111121222211122112122221221111212122211112211211111112121122221211111111111111111111111111", "positions_angstrom": [[6.413, 1.38, 11.467], [8.244, 7.063, 5.019], [1.873, 1.411, 6.838], [3.473, 4.009, 11.874], [3.134, 5.539, 12.324], [2.325, 6.295, 10.021], [1.326, 9.439, 7.108], [7.194, 5.819, 10.915], [10.082, 2.765, 9.471], [7.905, 9.722, 8.315], [2.469, 2.671, 19.786], [9.821, 8.393, 6.298], [8.363, 6.538, 11.75], [2.373, 2.954, 12.406], [4.308, 3.884, 6.228], [2.35, 0.397, 11.65], [5.815, 3.142, 9.739], [9.495, 9.501, 8.644], [7.973, 9.884, 5.104], [5.726, 4.216, 5.504], [7.394, 2.097, 5.372], [3.8, 10.243, 7.333], [0.164, 1.63, 12.508], [7.485, 3.846, 7.421], [7.437, 5.796, 9.303], [7.238, 3.66, 5.808], [0.405, 1.994, 6.588], [1.017, 2.411, 10.193], [7.152, 4.292, 11.509], [1.698, 5.361, 7.574], [5.401, 8.123, 11.853], [2.68, 9.256, 7.955], [3.417, 3.968, 10.259], [2.753, 9.436, 11.041], [8.982, 2.184, 10.531], [7.784, 0.582, 7.434], [1.443, 4.853, 6.044], [3.001, 4.612, 5.533], [9.599, 0.562, 14.821], [8.394, 4.509, 5.03], [8.338, 4.94, 8.279], [3.43, 1.327, 7.228], [1.965, 6.646, 8.514], [0.536, 7.417, 8.571], [7.148, 10.433, 11.225], [4.382, 4.26, 7.832], [9.532, 4.268, 9.205], [0.031, 8.687, 7.7], [7.431, 8.528, 7.276], [2.312, 9.589, 9.497], [4.327, 9.032, 11.038], [6.584, 9.212, 12.108], [0.649, 3.451, 5.951], [0.347, 5.81, 5.241], [7.095, 9.931, 9.683], [4.195, 2.248, 6.141], [9.213, 5.822, 5.556], [9.158, 5.789, 7.183], [6.164, 3.006, 11.312], [9.852, 1.128, 5.708], [5.011, 7.783, 13.381], [1.519, 1.812, 11.65], [8.248, 0.815, 5.88], [3.086, 7.684, 7.895], [8.273, 8.459, 5.861], [10.147, 2.132, 7.983], [2.04, 6.536, 11.592], [4.349, 3.336, 9.13], [3.798, 1.894, 8.7], [9.131, 1.609, 12.055], [2.117, 8.155, 11.835], [5.854, 6.76, 11.094], [9.163, 1.067, 21.705], [5.24, 9.904, 22.406], [9.68, 5.511, 14.486], [3.966, 2.761, 23.603], [5.439, 6.224, 22.093], [7.852, 9.471, 19.793], [9.508, 7.957, 21.287], [0.924, 6.152, 18.621], [10.217, 7.813, 18.493], [1.904, 6.639, 20.324], [6.258, 2.223, 16.087], [2.859, 7.787, 23.35], [9.781, 0.515, 17.41], [1.071, 4.437, 21.91], [5.333, 2.691, 22.063], [7.793, 1.024, 23.241], [0.401, 6.434, 21.893], [2.249, 9.487, 16.358], [6.86, 0.453, 18.037], [3.409, 1.028, 19.615], [2.619, 4.44, 23.212], [3.42, 9.742, 23.798], [8.921, 3.852, 21.452], [7.163, 6.999, 21.073], [0.0, 2.635, 22.17], [0.791, 9.509, 17.894], [6.038, 8.173, 22.895], [6.888, 6.012, 23.59], [3.825, 4.344, 21.567], [6.353, 4.41, 21.686], [4.611, 8.441, 17.991], [8.753, 9.546, 23.203], [1.164, 8.382, 22.44], [3.497, 7.965, 19.642], [9.972, 5.788, 20.088], [3.835, 4.207, 19.49], [3.539, 7.913, 16.33], [8.014, 7.646, 22.764], [10.005, 4.894, 17.711], [9.162, 2.694, 23.722], [4.569, 9.612, 15.385], [1.488, 2.77, 23.775], [1.589, 6.196, 23.654], [1.143, 0.778, 22.234], [5.512, 7.163, 15.942], [8.462, 7.382, 19.524], [10.135, 8.721, 16.17], [10.388, 10.171, 19.714], [10.25, 9.874, 21.641], [3.892, 7.814, 21.691], [2.228, 7.552, 17.93], [8.973, 4.053, 19.423], [6.176, 0.081, 23.981], [6.283, 5.935, 17.516], [5.028, 9.608, 20.183], [2.393, 9.751, 19.36], [4.346, 1.096, 17.802], [3.332, 0.746, 16.014], [7.748, 1.547, 14.934], [2.396, 4.728, 18.056], [7.925, 4.338, 23.088], [7.602, 5.116, 16.306], [6.456, 0.963, 21.676], [4.649, 6.173, 19.637], [7.605, 5.549, 18.961], [6.686, 2.777, 23.571], [9.318, 6.07, 23.1], [3.842, 0.965, 21.727], [4.044, 6.052, 23.612], [8.774, 0.857, 19.088], [2.718, 1.161, 23.374], [7.251, 10.093, 14.899], [5.951, 2.309, 17.844], [1.675, 1.171, 17.347], [10.04, 2.398, 19.679], [0.868, 3.606, 15.834], [9.143, 9.118, 14.745], [7.087, 7.834, 18.052], [0.408, 1.688, 15.986], [4.921, 3.401, 12.302], [3.515, 2.858, 15.814], [1.693, 1.149, 14.808], [2.947, 6.031, 15.698], [9.299, 4.592, 15.994], [9.046, 2.738, 15.942], [8.631, 0.07, 11.877], [9.644, 6.598, 13.02], [5.216, 4.166, 17.865], [10.122, 8.342, 13.348], [2.577, 4.309, 16.208], [7.805, 7.724, 14.532], [7.626, 2.68, 18.705], [8.171, 2.321, 13.158], [6.259, 9.413, 18.754], [5.039, 2.514, 19.863], [6.066, 8.45, 14.73], [0.59, 6.05, 12.081]]}, "structure_after_r2SCAN": {"cell_angstrom": [10.5, 10.5, 29.0], "elements": "O O O Si O O O Si Si Si O O O O Si O O O O O O O O O O Si Si O O O Si Si O Si O O Si O O O Si Si Si O Si O O Si O O O O O O O O Si O Si O O Si Si O Si O Si Si O Si O O O Hf O O Hf O O Hf O O O Hf O O Hf Hf Hf O O Hf Hf O O O Hf Hf O O O O O O O Hf O Hf Hf Hf O O O O O O O Hf O O Hf O O Hf O Hf O O O Hf Hf O Hf O O O O O O O O Hf Hf O Ti O O O Nb O Nb O O O O Ti O O Ti O O Ti O O O Ti O Ti O", "tags": "1001110110101101100000101001101011100010000010100111001000101100001101112212211111121222211122112122221221111212122211112211211111112121122221211111111111111111111111111", "positions_angstrom": [[6.458, 1.394, 11.472], [8.244, 7.063, 5.019], [1.873, 1.411, 6.838], [3.485, 4.016, 11.873], [3.151, 5.548, 12.32], [2.315, 6.286, 10.02], [1.326, 9.439, 7.108], [7.234, 5.825, 10.965], [10.096, 2.772, 9.472], [7.905, 9.722, 8.315], [2.604, 2.634, 19.928], [9.821, 8.393, 6.298], [8.39, 6.511, 11.851], [2.379, 2.966, 12.402], [4.308, 3.884, 6.228], [2.379, 0.401, 11.646], [5.826, 3.138, 9.736], [9.495, 9.501, 8.644], [7.973, 9.884, 5.104], [5.726, 4.216, 5.504], [7.394, 2.097, 5.372], [3.8, 10.243, 7.333], [0.201, 1.607, 12.52], [7.485, 3.846, 7.421], [7.477, 5.798, 9.346], [7.238, 3.66, 5.808], [0.405, 1.994, 6.588], [1.032, 2.407, 10.19], [7.164, 4.288, 11.529], [1.698, 5.361, 7.574], [5.458, 8.132, 11.942], [2.68, 9.256, 7.955], [3.434, 3.974, 10.259], [2.777, 9.429, 11.064], [9.01, 2.227, 10.566], [7.784, 0.582, 7.434], [1.443, 4.853, 6.044], [3.001, 4.612, 5.533], [9.715, 0.536, 14.945], [8.394, 4.509, 5.03], [8.338, 4.94, 8.279], [3.43, 1.327, 7.228], [1.965, 6.646, 8.514], [0.536, 7.417, 8.571], [7.183, 10.442, 11.225], [4.382, 4.26, 7.832], [9.545, 4.269, 9.187], [0.031, 8.687, 7.7], [7.431, 8.528, 7.276], [2.362, 9.577, 9.511], [4.343, 9.008, 11.144], [6.625, 9.246, 12.138], [0.649, 3.451, 5.951], [0.347, 5.81, 5.241], [7.099, 9.927, 9.686], [4.195, 2.248, 6.141], [9.213, 5.822, 5.556], [9.158, 5.789, 7.183], [6.175, 3.01, 11.311], [9.852, 1.128, 5.708], [5.127, 7.787, 13.484], [1.541, 1.811, 11.647], [8.248, 0.815, 5.88], [3.086, 7.684, 7.895], [8.273, 8.459, 5.861], [10.147, 2.132, 7.983], [2.046, 6.534, 11.591], [4.359, 3.333, 9.13], [3.798, 1.894, 8.7], [9.166, 1.603, 12.069], [2.1, 8.153, 11.833], [5.907, 6.78, 11.156], [9.255, 1.029, 21.864], [5.332, 9.866, 22.564], [9.818, 5.516, 14.592], [4.058, 2.723, 23.762], [5.531, 6.187, 22.252], [7.969, 9.431, 19.957], [9.605, 7.92, 21.446], [1.039, 6.126, 18.779], [10.325, 7.783, 18.657], [2.003, 6.612, 20.484], [6.415, 2.177, 16.236], [2.951, 7.749, 23.508], [9.884, 0.494, 17.552], [1.163, 4.399, 22.069], [5.425, 2.653, 22.222], [7.885, 0.987, 23.4], [0.493, 6.396, 22.052], [2.382, 9.478, 16.534], [6.97, 0.416, 18.223], [3.542, 0.993, 19.777], [2.711, 4.402, 23.371], [3.512, 9.704, 23.957], [9.01, 3.817, 21.603], [7.264, 6.955, 21.229], [0.092, 2.598, 22.328], [0.898, 9.471, 18.056], [6.13, 8.135, 23.053], [6.98, 5.974, 23.749], [3.917, 4.306, 21.726], [6.445, 4.372, 21.845], [4.726, 8.391, 18.151], [8.845, 9.508, 23.362], [1.256, 8.344, 22.599], [3.601, 7.929, 19.803], [10.079, 5.747, 20.24], [3.962, 4.179, 19.644], [3.661, 7.898, 16.491], [8.106, 7.608, 22.923], [10.128, 4.867, 17.845], [9.254, 2.656, 23.881], [4.688, 9.603, 15.522], [1.58, 2.732, 23.934], [1.681, 6.158, 23.813], [1.235, 0.74, 22.393], [5.631, 7.152, 16.08], [8.567, 7.34, 19.685], [10.28, 8.684, 16.303], [10.496, 10.133, 19.869], [10.342, 9.837, 21.8], [3.984, 7.776, 21.85], [2.334, 7.522, 18.078], [9.089, 4.016, 19.574], [6.268, 0.044, 24.139], [6.419, 5.892, 17.646], [5.127, 9.559, 20.345], [2.514, 9.723, 19.509], [4.46, 1.07, 17.95], [3.447, 0.735, 16.162], [7.88, 1.528, 15.031], [2.529, 4.714, 18.222], [8.017, 4.3, 23.247], [7.745, 5.11, 16.43], [6.548, 0.925, 21.835], [4.762, 6.144, 19.817], [7.726, 5.51, 19.095], [6.778, 2.739, 23.73], [9.41, 6.032, 23.259], [3.934, 0.927, 21.886], [4.136, 6.015, 23.771], [8.892, 0.826, 19.237], [2.81, 1.123, 23.532], [7.381, 10.073, 15.02], [6.074, 2.265, 17.992], [1.775, 1.174, 17.47], [10.154, 2.364, 19.835], [1.004, 3.591, 15.958], [9.265, 9.084, 14.894], [7.203, 7.794, 18.204], [0.533, 1.67, 16.104], [4.926, 3.393, 12.296], [3.65, 2.844, 15.968], [1.821, 1.139, 14.924], [3.08, 6.005, 15.863], [9.44, 4.588, 16.116], [9.174, 2.74, 16.025], [8.684, 0.069, 11.83], [9.708, 6.577, 13.105], [5.358, 4.134, 18.015], [10.192, 8.31, 13.459], [2.704, 4.288, 16.37], [7.913, 7.712, 14.685], [7.751, 2.65, 18.835], [8.234, 2.264, 13.227], [6.376, 9.364, 18.926], [5.163, 2.478, 20.018], [6.168, 8.438, 14.867], [0.607, 6.032, 12.096]]}, "run_times": ["melt and quench of 2 cells with the learned potential PET-MAD, 64 runs (169 atoms): 2,472 to 5,498 s each on 4 vCPUs (AMD EPYC, Intel Xeon).", "r²SCAN relaxation, 127 runs (169 atoms): 113 to 826 s each on 16 vCPUs (AMD EPYC, Intel Xeon).", "HSE06 single point, 4 runs (169 atoms): 507 to 950 s each on 16 vCPUs (AMD EPYC, Intel Xeon)."]}